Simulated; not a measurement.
{"formula": "Mg14FeVO16", "space_group": "P4/mmm", "property": "refractive index and optical absorption", "method": {"name": "r²SCAN+U by independent particles, moved to HSE06's gap, without excitons, local fields, phonons or spin–orbit coupling", "program": "dft", "known_error": "We have no test on magnets, and in our tests on 54 other crystals with direct gaps over 1.2 eV, it missed the refractive index measured below the gap by 3% on average."}, "notes": ["In a magnet one shift for all transitions is crude, and those within an ion's own shell, which colour many such crystals, are missing.", "The onsets share the error of HSE06's gap. In our tests on 44 magnetic insulators of 3d metals, HSE06 missed the measured gap, mostly an edge of absorption, by 0.7 eV on average, and was usually too wide.", "The remaining notes are on the crystal's structure and ground state.", "In our tests on oxides, the gap in r²SCAN with a U missed measured ones by 0.5 eV on average, and was about as often too wide as too narrow.", "r²SCAN+U can choose the wrong magnetic order, or give one to a crystal that really has none."], "caution": "The crystal's structure or ground state is in some doubt; see the notes after the results.", "structure": {"cell": {"a": 8.462, "c": 4.21}, "sites": [["Mg", "2e", 0, 0.5, 0.5], ["Mg", "4k", 0.2494, 0.2494, 0.5], ["Mg", "4l", 0.2526, 0, 0], ["Mg", "4n", 0.2494, 0.5, 0], ["Fe", "1b", 0, 0, 0.5], ["V", "1d", 0.5, 0.5, 0.5], ["O", "1a", 0, 0, 0], ["O", "1c", 0.5, 0.5, 0], ["O", "2f", 0, 0.5, 0], ["O", "4j", 0.2497, 0.2497, 0], ["O", "4m", 0.2556, 0, 0.5], ["O", "4o", 0.2459, 0.5, 0.5]], "relaxed_in": "r²SCAN+U (U = 2.5 eV on Fe and 1 eV on V)", "starting_structure": "a calculated one from the Materials Project"}, "values": {"refractive_index_at_long_wavelengths": 1.75, "electronic_permittivity": 3.06, "refractive_index_at_589_nm": 1.77, "refractive_index_at_589_nm_by_polarisation": {"across c": 1.76, "along c": 1.78}, "birefringence_at_long_wavelengths": 0.017, "birefringence_at_589_nm": 0.021, "abbe_number": 54, "onset_of_direct_absorption_at_1_per_μm_eV": 5.21, "onset_above_band_gap_eV": 2.16, "onset_of_direct_absorption_at_10_per_μm_eV": 5.31, "direct_absorption_at_589_nm_per_μm": 0, "efficiency_of_an_ideal_solar_cell_0.5_μm_thick_by_direct_absorption_percent": 0.1}, "ground_state": {"method": "r²SCAN+U", "program": "dft", "energy_above_hull_meV_per_atom": 30, "magnetic_order": "antiferromagnetic"}, "notes_on_the_results": {"notes": ["Every transition is moved up by 0.87 eV, which makes the least direct gap 3.11 eV, as in HSE06. The band gap in HSE06 is 3.06 eV, and without phonons nothing is absorbed between the two. The calculated cell, of 64 atoms, is nearly 32 copies of a smaller one, whose bands it folds together, so the least direct gap here may be an indirect gap of that smaller cell.", "The transition across r²SCAN+U's least direct gap is forbidden or nearly so: its Kane energy 2|p|²/m is under 0.01 eV. The first transition at that point whose mean Kane energy is 1 eV or more lies 3.04 eV higher.", "Direct absorption that is under 1 per μm, but can still matter in a thick piece, begins at the least direct gap of 3.11 eV.", "The polarisations' onsets lie close together: their spread, from where one reaches 1 per μm to where all do, is 0.04 eV.", "Up to 10 eV, the mean ε₂, smoothed by 0.1 eV, has peaks of 0.59 at 5.4 eV and 0.54 at 6.2 eV.", "Sunlight (AM1.5G) offers 1.6 mA/cm² above the band gap of 3.06 eV, of which a film 500 nm thick on a mirror, with no reflection at its front, absorbs 0.1. With only the radiative loss of a perfect absorber with that gap, a film's efficiency would be 0.1%.", "The remaining notes are on the crystal's structure and ground state.", "The lowest calculated mixture of competing phases rests on the fitted energy of Fe, with which that metal's compounds are usually off by 0.1 eV for each of its atoms, and seldom by over 0.3. Alloys and other metal-rich compounds of Fe are left out in r²SCAN+U, and one of them might lower the mixture."]}, "run_times": {"this_property": ["HSE06 single point with band energies (64 atoms, 8 k-points, bands at 2 k-points, spin-polarised): 64 s on 32 vCPUs (Intel Xeon).", "r²SCAN+U single point with independent-particle optics (64 atoms, 5×5×5 k-mesh, 435 bands, k·p interpolation between the k-points, spin-polarised): 1.7 min on 16 vCPUs (AMD EPYC).", "r²SCAN+U single point with independent-particle optics (64 atoms, 5×5×5 k-mesh, 1 k-point for the optics, 102 empty bands, spin-polarised): 2.9 min on 16 vCPUs (Intel Xeon).", "Together these used 1.8 vCPU-hours."]}}